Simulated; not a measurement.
{"formula": "YBi3O4Cl4", "space_group": "Pmm2", "property": "effective masses", "method": {"name": "r²SCAN+rVV10 without spin–orbit coupling or phonons, as the bare bands' conductivity masses, averaged over each edge's carriers at 300 K", "program": "The DFT code and BoltzTraP2 26.3.1", "known_error": "Without spin–orbit coupling, masses in compounds of Tl, Pb, Bi, Po or At can be far off, and in our tests on two lead chalcogenides were about four times the measured ones or more."}, "notes": ["A carrier's mass is the harmonic mean over directions.", "The distance to the next band is the least at one k-point, among the states within 0.1 eV of the edge.", "Spin–orbit coupling on its heavy atoms can change the masses markedly.", "Values are capped at 50 mₑ. A heavier mass is only rough, and the interpolation's noise can make it far too light.", "Coordinates of k are in the reciprocal axes of the conventional cell.", "The remaining notes are on the crystal's structure and ground state.", "Without spin–orbit coupling, a wide gap in r²SCAN+rVV10 of an oxide of Bi is typically within about 10% of the measured edge of absorption.", "With spin–orbit coupling a gap in r²SCAN+rVV10 is usually too narrow, so it needn't be nearer the real one than the gap without."], "caution": "The crystal's structure or ground state is in some doubt; see the notes after the results.", "structure": {"cell": {"a": 3.849, "b": 7.765, "c": 7.338}, "sites": [["Y", "1a", 0, 0, 0], ["Bi", "1b", 0, 0.5, -0.003], ["Bi", "2h", 0.5, 0.2464, 0.663], ["O", "1c", 0.5, 0, 0.8292], ["O", "1d", 0.5, 0.5, 0.8341], ["O", "2g", 0, 0.2525, 0.834], ["Cl", "1a", 0, 0, 0.4747], ["Cl", "1b", 0, 0.5, 0.4726], ["Cl", "2h", 0.5, 0.2244, 0.1757]], "relaxed_in": "r²SCAN+rVV10", "starting_structure": "a calculated one, made by putting other elements into a structure from the Materials Project or the Crystallography Open Database and relaxing it with the learned potential PET-OMat"}, "values": {"electron_mass_mₑ": 0.35, "electron_masses_by_direction_mₑ": {"along a": 0.32, "along b": 0.32, "along c": 0.46}, "electron_density_of_states_mass_mₑ": 0.35, "effective_density_of_conduction_states_at_300_K_per_cm3": 5.2e+18, "conduction_bottom_at": "zone-boundary point k = (0, 0, 0.5)", "distance_to_the_next_conduction_band_eV": 1.04, "hole_mass_mₑ": 1.5, "hole_masses_by_direction_mₑ": {"along a": 0.76, "along b": 1.4, "along c": "over 50"}, "hole_density_of_states_mass_mₑ": 3.6, "effective_density_of_valence_states_at_300_K_per_cm3": 1.7e+20, "valence_top_at": "zone-boundary point k = (0, 0, 0.5)", "distance_to_the_next_valence_band_eV": 0.18}, "ground_state": {"method": "r²SCAN+rVV10", "program": "dft", "energy_above_hull_meV_per_atom": 1, "magnetic_order": "none"}, "notes_on_the_results": {"notes": ["Holes, whose edge lies at the zone-boundary point k = (0, 0, 0.5): 0.76 mₑ along a, 1.39 along b and 51 along c, with a harmonic mean of 1.46. Their density-of-states mass, with all bands and valleys, is 3.60 mₑ. At the edge's own wavevector, the next band lies 0.29 eV lower. Among the states within 0.1 eV of the edge, that vertical distance falls to about 0.18 eV.", "The remaining notes are on the crystal's structure and ground state.", "The crystal's strongest bonds, judged by their lengths, formed layers before its relaxation, and now form a three-dimensional network."]}, "run_times": {"this_property": ["r²SCAN+rVV10 single point with band energies, 5 runs (12 atoms, 54 k-points): from 7 s (bands at 60 k-points) to 18 s (bands at 320 k-points) on 16 vCPUs (AMD EPYC), summing to 56 s.", "r²SCAN+rVV10 single point with band energies (12 atoms, 54 k-points, bands at 27 k-points): 14 s on 4 vCPUs (AMD EPYC).", "BoltzTraP2, band interpolation and Boltzmann transport (12 atoms, 4 bands, 577 irreducible k-points): 22 s on 4 vCPUs (Intel Xeon).", "Together these used 17 vCPU-minutes."]}}